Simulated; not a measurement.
{"formula": "LaNiCuSi2", "space_group": "I-4m2", "property": "orbital make-up of the electronic states", "method": {"name": "r²SCAN, with Löwdin's projections of the states", "program": "our DFT code", "known_error": "In our tests on 61 crystals, our DFT code and VASP agreed within 0.05 eV on a centre and 1 point on a share nine times in ten, but another choice of orbitals often changes a share by 10 to 60% of itself, and typically moves a centre by 0.1 eV, or by 0.3 for an early metal's d and 0.7 for a metal's p."}, "notes": ["Our DFT code projects the states on free atoms' orbitals, made orthogonal by Löwdin's method, and our own script averages over energy, so counts and shares are approximate.", "A shell's centre is the mean energy of the middle 80% of its filled states, over all its element's atoms, and its marks are the means around their 10% and 90% points. Its count includes its share of the bonds, so a formally empty shell has one too.", "Energies are from the Fermi level, and states are counted down to −12 eV, or −17 for La 5d and Si 3p. A shell may have gaps between its marks, so its centre is a mean and needn't be a level. Weight in a distant band can pull a mark far out, and the centre too.", "Densities of states are of both spins, and are converged to about 5%, except beside narrow peaks and in dips. Those at the Fermi level are averaged over about 0.1 eV, so beside a steep edge they take in its tail.", "The rest of the states lies in shells that aren't named, such as most elements' outer s, or in no orbital, as between the atoms. Most metals' empty p shells aren't projected on, so their neighbours' counts and shares take in part of that weight.", "The d shell of La is wide enough to take in part of the neighbours' states, so its weight in the filled states and at the Fermi level can be too high.", "The f shell of La is empty in the free atom, so its count is mixed in from other states, and its weight in the filled states and at the Fermi level depends much on the projection."], "caution": "The crystal's structure or ground state is in some doubt; see the notes after the results.", "values": {"filled_shells": {"La 5d": {"electrons_per_atom": 2.4, "centre_eV": -2.76, "lower_mark_eV": -8.2, "upper_mark_eV": -0.4}, "La 4f": {"electrons_per_atom": 0.2, "centre_eV": -2.12, "lower_mark_eV": -5.6, "upper_mark_eV": -0.3}, "Ni 3d": {"electrons_per_atom": 8.9, "centre_eV": -1.89, "lower_mark_eV": -3.1, "upper_mark_eV": -0.7}, "Cu 3d": {"electrons_per_atom": 9.7, "centre_eV": -3.67, "lower_mark_eV": -4.5, "upper_mark_eV": -2.4}, "Si 3p": {"electrons_per_atom": 3.1, "centre_eV": -3.19, "lower_mark_eV": -6.9, "upper_mark_eV": -0.7}}, "states_at_the_fermi_level_per_eV_per_atom": 0.42, "mean_states_per_eV_per_atom_in_ranges_from_the_fermi_level": {"−1.5 to 0 eV": 0.8, "−0.3 to 0 eV": 0.46, "0 to 0.3 eV": 0.4, "0 to 1.5 eV": 0.28}, "shares_at_the_fermi_level_percent": {"Si 3p": 27, "Ni 3d": 26, "La 5d": 26, "Cu 3d": 6, "La 4f": 4, "the rest": 11}, "states_at_the_fermi_level_per_eV_per_atom_of_its_element": {"La 5d": 0.53, "La 4f": 0.074, "Ni 3d": 0.55, "Cu 3d": 0.12, "Si 3p": 0.28}}, "structure": {"cell": {"a": 4.137, "c": 9.704}, "sites": [["La", "2a", 0, 0, 0], ["Ni", "2c", 0, 0.5, 0.25], ["Cu", "2d", 0, 0.5, 0.75], ["Si", "4e", 0, 0, 0.371]], "relaxed_in": "r²SCAN", "starting_structure": "a calculated one from the Materials Project"}, "ground_state": {"method": "r²SCAN", "program": "our DFT code", "energy_above_hull_meV_per_atom": 15, "magnetic_order": "none"}, "notes_on_the_results": {"notes": ["Within 1.5 eV of the Fermi level the density of states, per eV and atom and averaged over about 0.1 eV, is highest (1.12) at −0.60 eV. It stays above half of that from −1.43 to −0.28 eV. Within 1.5 eV of the Fermi level it is lowest (0.15) at +1.00 eV.", "The remaining notes are on the crystal's structure and ground state.", "The crystal lies 15 meV per atom above another structure of this formula, one built by analogy with a form of LaNiCuSn₂, in space group P4/nmm."]}, "run_times": {"this_property": ["Our DFT code, r²SCAN single point with density of states (5 atoms, 9×9×9 k-mesh, 17×17×17 k-mesh for the density of states): 55 s on 4 vCPUs (AMD EPYC)."]}}